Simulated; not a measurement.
{"formula": "La2Mg4CoCu", "space_group": "Amm2", "property": "a calculation that gave no result", "of": {"calculation": "the spins' linear response", "settings": {"transition": "Néel", "functional": "r2SCAN"}}, "method": {"name": "the spins' linear response, for the crystal as relaxed in r²SCAN", "program": "dft"}, "notes": ["The remaining notes are on the crystal's structure and ground state.", "r²SCAN puts the magnetic metals Cr, Fe and Co too low in energy beside many of their compounds, so one that has been made can seem unstable, most of all where that element is among its competing phases."], "caution": "The crystal's structure or ground state is in some doubt; see the notes after the results.", "structure": {"cell": {"a": 8.03, "b": 4.525, "c": 10.111}, "sites": [["La", "2a", 0, 0, 0], ["La", "2b", 0.5, 0, 0.0912], ["Mg", "4c", 0.1925, 0, 0.6964], ["Mg", "4c", 0.2983, 0, 0.3784], ["Co", "2a", 0, 0, 0.2247], ["Cu", "2b", 0.5, 0, 0.8067]], "relaxed_in": "r²SCAN", "starting_structure": "a calculated one from the Open Quantum Materials Database"}, "ground_state": {"method": "r²SCAN", "program": "dft", "energy_above_hull_meV_per_atom": 53, "magnetic_order": "antiferromagnetic"}, "notes_on_the_results": {"notes": ["The calculation in r²SCAN gave no ordering temperature. The response couldn't be completed, as happens where a moment dies on the finer mesh or the state is unstable, so there are no values.", "The remaining notes are on the crystal's structure and ground state.", "Only some starts reach its moments, and DFT often gives such a metal moments that the real one lacks, so this one's may not be real."]}, "run_times": {"this_calculation": ["r²SCAN single point (16 atoms, 45 k-points, spin-polarised, light settings): 19 s on 16 vCPUs (AMD EPYC).", "r²SCAN single point with exchange couplings, stopped by an error (16 atoms, 275 k-points, spin-polarised): 8.2 min on 16 vCPUs (AMD EPYC).", "Together these used 2.3 vCPU-hours."]}}